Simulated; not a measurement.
{"material": "amorphous SiO₂/largely crystalline HfO₂ with an oxide layer of Sm, at 3.6×10¹⁴ cations/cm²", "family": "thinner and thicker dipole layers between amorphous silica and largely crystalline hafnia", "design": {"dopant": "Sm", "codopant": null, "share": 50, "cations": 4}, "added_cations_1e14_per_cm2": {"Sm": 3.63}, "method": "Learned potentials made this structure. NEP89 quenched the two films, and PET-MAD relaxed them, and then, with every mass set to 25 u, melted the middle of the stack at 5000 K, held it at 3200 K for 4.5 ps, cooled it to 1400 K in 9 ps and then to 100 K, and relaxed it. r²SCAN in our DFT code at 500 eV (PAW, Γ point, dipole correction) then relaxed it for up to 12 steps, towards 0.12 eV/Å. Atoms tagged 0 stayed where the potentials put them, and those tagged 2 moved as one body. The undoped stacks' and crystalline oxides' values were calculated beforehand in our DFT code, with the same PAW files. A threshold shift is the vacuum step of a blank, which is the same stack with a layer of HfO₂, less this stack's. The learned potential is poor for open 4f shells, so it melted Y in place of Sm, and only the DFT relaxation tells the two apart. There Sm is trivalent, with its 4f electrons held in the core, so their levels are left out of the gap. The blank's layer has as many cations as this one. What HSE06 adds to the blank is taken from a blank with eight. No cell was tested for whether bonds still join the silica to the hafnia.", "check_against_measurements": "At this dose the method failed its check. With La, Al and Y, mean shifts from the blank were 0.165 V off, where predicting no shift gives 0.166, though the three came out in the measured order. From the stack with no layer, which wasn't the check's zero, they were 0.05 V off. The measured values were interpolated or scaled from other doses, and the other elements and quantities are unchecked at this one. No measured shift was compared for Sm.", "limits": "There is no silicon channel, gate metal or fixed charge, and the layer was put at the interface by hand. The potentials have no explicit long-range electrostatics. PET-MAD's energies favour large dipoles more than r²SCAN's do, so it probably exaggerates differences between layers. The slab's free faces can set its gap. The melt's height is fixed by an assumed volume for each oxide, which the added thickness mostly repeats.", "note": "This is one small glass. Its step scatters from glass to glass by 0.6 to 1.2 V, depending on the layer, so only the mean of many is a prediction. A state's shares are as our DFT code divides it among the atoms, and another division would give other shares.", "caution": "Some of these results are doubtful; see the notes after them.", "zero_of_the_shifts": "The blank only adds HfO₂ to HfO₂, which should shift nothing, yet its vacuum step lies 0.21 ± 0.05 V from that of the stack with no layer, for an unknown cause. So the zero of these shifts is unsure by about that much, and those from the blank were mostly more negative than the measured ones.", "threshold_shift_of_all_cells_V": {"mean": -0.344, "standard_error": 0.074, "cells": 128, "mean_from_the_stack_with_no_layer": -0.13}, "r2SCAN": {"vacuum_step_hafnia_less_silica_eV": 0.062, "slab_gap_eV": 3.776, "highest_filled_state_shares": {"Si": 0.0, "O": 0.95, "Hf": 0.05, "Sm": 0.0}, "lowest_empty_state_shares": {"Si": 0.11, "O": 0.65, "Hf": 0.11, "Sm": 0.14}, "threshold_shift_V": -1.887, "largest_force_left_eV_per_angstrom": 0.109, "dopants": {"Sm": {"effective_coordination_number": 4.68, "oxygen_bond_angstrom": 2.284, "share_of_its_oxygens_on_Si": 0.78, "share_of_its_oxygens_on_Hf": 0.5}}, "Si_O_Si_bridges": 38, "oxygens_on_one_Si": 20, "O_O_bonds": 0}, "structure_from_the_learned_potentials": {"cell_angstrom": [10.5, 10.5, 28.0], "elements": "Si O Si O O O O O O Si O O Si O O O Si O O O Si O O O Si O O O O O Si O Si Si Si Si Si Si O O O O O Si Si O O O Si O O Si O Si Si O O Si O Si O O O O Si O O O O O Si O O Hf O O O O O O O O Hf Hf O Hf O O Hf O O O O O O O O O Hf Hf Hf Hf Hf Hf Hf O Hf O O O O O Hf Hf Hf Hf O O O Hf O O O Hf O O O Hf O O O O O Hf Hf O O O O Hf O Hf O O O O O O Sm Sm O Sm O Sm", "tags": "0010100110000100011111110000010100001110001101101101011001100100011011102112212211121121212121122212121112211112112122112222112222121221121212211111111111", "positions_angstrom": [[4.132, 8.754, 5.93], [2.688, 8.373, 5.229], [8.385, 9.038, 14.054], [7.721, 10.191, 6.292], [8.575, 7.75, 15.022], [3.812, 10.216, 6.538], [1.936, 1.716, 6.049], [1.559, 2.391, 10.414], [10.49, 7.893, 11.524], [5.612, 3.394, 6.642], [0.353, 2.418, 8.139], [10.269, 0.332, 6.645], [8.254, 7.881, 8.466], [9.388, 2.745, 10.335], [8.756, 3.938, 7.901], [3.432, 5.638, 8.349], [9.342, 2.672, 8.732], [3.421, 0.564, 10.794], [3.057, 8.377, 12.386], [6.338, 3.662, 10.954], [4.127, 7.955, 11.152], [3.996, 3.057, 10.205], [0.185, 3.941, 12.053], [1.467, 6.049, 9.89], [0.407, 1.832, 6.6], [3.043, 1.366, 8.318], [9.001, 9.326, 8.449], [4.945, 4.82, 6.219], [0.233, 7.231, 5.55], [1.576, 8.114, 14.465], [9.237, 6.753, 5.989], [3.252, 8.018, 9.799], [8.638, 3.799, 6.274], [2.546, 6.866, 8.974], [3.883, 5.871, 6.794], [1.753, 7.31, 6.076], [2.7, 7.273, 13.604], [5.542, 10.37, 13.942], [5.799, 1.214, 9.916], [9.83, 2.774, 5.773], [2.514, 5.866, 5.898], [5.71, 3.415, 8.247], [0.089, 1.182, 12.202], [3.632, 2.074, 14.815], [7.04, 8.724, 6.072], [4.479, 9.318, 14.467], [5.231, 9.117, 10.837], [8.46, 1.379, 8.254], [5.603, 2.858, 9.774], [9.886, 9.676, 14.347], [4.424, 7.41, 6.818], [8.887, 4.862, 15.984], [5.634, 8.903, 5.268], [8.885, 7.614, 11.461], [0.222, 2.493, 11.328], [9.16, 6.843, 7.612], [8.917, 5.226, 5.561], [2.935, 1.826, 9.865], [8.106, 7.556, 10.029], [3.354, 1.25, 6.75], [6.888, 8.104, 7.594], [2.121, 5.955, 12.846], [7.098, 3.296, 5.977], [4.581, 2.198, 6.238], [8.854, 0.055, 7.404], [3.88, 3.521, 14.171], [7.076, 9.979, 14.328], [1.863, 7.658, 7.696], [8.962, 6.021, 11.867], [8.134, 8.591, 12.495], [5.026, 0.208, 10.954], [8.114, 7.74, 5.326], [9.247, 1.596, 22.717], [1.478, 5.156, 17.39], [5.022, 7.093, 16.933], [6.438, 1.594, 22.767], [9.248, 5.099, 22.715], [7.266, 9.151, 19.006], [1.508, 3.345, 20.956], [4.003, 8.595, 22.718], [5.042, 9.888, 17.046], [8.999, 3.575, 17.052], [1.79, 1.119, 17.461], [0.042, 10.343, 22.344], [8.201, 5.006, 19.246], [4.033, 3.294, 18.341], [3.998, 1.601, 22.713], [6.186, 4.875, 13.515], [7.875, 1.596, 21.244], [7.778, 0.563, 16.833], [4.039, 6.844, 20.758], [2.777, 1.688, 19.061], [9.254, 8.597, 22.718], [1.155, 3.102, 17.247], [9.877, 9.028, 17.398], [3.995, 5.099, 22.719], [6.437, 5.094, 22.768], [4.033, 3.352, 20.758], [0.593, 5.879, 11.598], [5.292, 6.845, 22.344], [3.662, 8.497, 16.224], [2.627, 5.096, 21.242], [10.015, 3.157, 18.764], [10.383, 8.035, 15.851], [7.155, 3.898, 18.178], [6.758, 3.346, 20.955], [0.045, 6.845, 22.34], [5.725, 3.18, 16.782], [0.019, 1.103, 18.434], [5.39, 1.407, 18.649], [5.198, 1.29, 14.756], [9.284, 3.344, 20.761], [4.064, 6.493, 18.556], [8.803, 10.403, 18.366], [7.875, 5.096, 21.244], [5.331, 9.874, 19.072], [9.287, 10.344, 20.76], [1.188, 5.096, 22.765], [10.222, 5.921, 16.243], [5.957, 1.168, 16.704], [1.188, 1.594, 22.771], [6.444, 8.597, 22.77], [6.761, 10.344, 20.952], [5.287, 3.346, 22.342], [3.815, 6.819, 14.648], [4.684, 6.517, 11.477], [6.763, 6.847, 20.957], [5.295, 10.344, 22.342], [1.511, 10.346, 20.956], [4.038, 10.342, 20.761], [8.943, 4.359, 14.479], [9.288, 6.847, 20.758], [0.286, 4.948, 18.874], [2.63, 8.597, 21.244], [2.624, 1.596, 21.245], [8.096, 2.001, 19.049], [2.797, 4.949, 19.135], [1.514, 6.847, 20.95], [2.319, 7.05, 17.246], [0.038, 3.344, 22.344], [3.504, 4.666, 16.89], [7.88, 8.596, 21.245], [1.194, 8.594, 22.767], [3.845, 8.52, 18.953], [2.539, 1.149, 14.095], [5.404, 4.814, 18.782], [5.503, 0.515, 12.455], [3.474, 1.968, 16.464], [5.269, 5.228, 15.571], [4.54, 4.532, 12.244], [7.388, 5.294, 16.496], [7.993, 4.243, 12.611], [2.147, 9.845, 16.604], [1.266, 10.188, 13.205]]}, "structure_after_r2SCAN": {"cell_angstrom": [10.5, 10.5, 28.0], "elements": "Si O Si O O O O O O Si O O Si O O O Si O O O Si O O O Si O O O O O Si O Si Si Si Si Si Si O O O O O Si Si O O O Si O O Si O Si Si O O Si O Si O O O O Si O O O O O Si O O Hf O O O O O O O O Hf Hf O Hf O O Hf O O O O O O O O O Hf Hf Hf Hf Hf Hf Hf O Hf O O O O O Hf Hf Hf Hf O O O Hf O O O Hf O O O Hf O O O O O Hf Hf O O O O Hf O Hf O O O O O O Sm Sm O Sm O Sm", "tags": "0010100110000100011111110000010100001110001101101101011001100100011011102112212211121121212121122212121112211112112122112222112222121221121212211111111111", "positions_angstrom": [[4.132, 8.754, 5.93], [2.688, 8.373, 5.229], [8.464, 9.235, 13.946], [7.721, 10.191, 6.292], [8.548, 8.005, 15.005], [3.812, 10.216, 6.538], [1.936, 1.716, 6.049], [1.602, 2.463, 10.342], [10.506, 7.987, 11.424], [5.612, 3.394, 6.642], [0.353, 2.418, 8.139], [10.269, 0.332, 6.645], [8.254, 7.881, 8.466], [9.437, 2.801, 10.33], [8.756, 3.938, 7.901], [3.432, 5.638, 8.349], [9.342, 2.672, 8.732], [3.43, 0.619, 10.819], [3.146, 8.547, 12.412], [6.456, 3.614, 10.895], [4.141, 8.056, 11.149], [4.058, 3.067, 10.192], [0.318, 4.082, 11.973], [1.505, 6.067, 9.925], [0.407, 1.832, 6.6], [3.043, 1.366, 8.318], [9.001, 9.326, 8.449], [4.945, 4.82, 6.219], [0.233, 7.231, 5.55], [1.652, 8.338, 14.5], [9.237, 6.753, 5.989], [3.254, 8.034, 9.795], [8.638, 3.799, 6.274], [2.546, 6.866, 8.974], [3.883, 5.871, 6.794], [1.753, 7.31, 6.076], [2.816, 7.493, 13.704], [5.699, 10.66, 13.881], [5.798, 1.2, 9.802], [9.83, 2.774, 5.773], [2.514, 5.866, 5.898], [5.71, 3.415, 8.247], [0.181, 1.379, 12.243], [3.923, 2.4, 14.867], [7.04, 8.724, 6.072], [4.648, 9.637, 14.454], [5.256, 9.191, 10.792], [8.46, 1.379, 8.254], [5.656, 2.846, 9.754], [9.985, 9.805, 14.178], [4.424, 7.41, 6.818], [9.328, 5.061, 15.977], [5.634, 8.903, 5.268], [8.911, 7.669, 11.433], [0.31, 2.623, 11.29], [9.16, 6.843, 7.612], [8.917, 5.226, 5.561], [2.978, 1.869, 9.851], [8.102, 7.535, 10.018], [3.354, 1.25, 6.75], [6.888, 8.104, 7.594], [2.178, 6.187, 12.961], [7.098, 3.296, 5.977], [4.581, 2.198, 6.238], [8.854, 0.055, 7.404], [4.099, 3.856, 14.25], [7.256, 10.31, 14.206], [1.863, 7.658, 7.696], [9.055, 6.104, 11.903], [8.148, 8.678, 12.433], [5.051, 0.268, 10.912], [8.114, 7.74, 5.326], [9.827, 1.903, 22.717], [2.009, 5.527, 17.398], [5.552, 7.429, 16.916], [7.018, 1.9, 22.768], [9.828, 5.405, 22.715], [7.785, 9.544, 18.923], [2.088, 3.651, 20.956], [4.583, 8.901, 22.718], [5.551, 10.237, 17.014], [9.513, 3.797, 17.03], [2.263, 1.438, 17.529], [0.622, 10.65, 22.344], [8.779, 5.165, 19.205], [4.507, 3.604, 18.339], [4.578, 1.908, 22.713], [6.452, 5.017, 13.394], [8.455, 1.902, 21.245], [8.245, 0.991, 16.72], [4.619, 7.15, 20.759], [3.32, 1.964, 19.087], [9.834, 8.903, 22.718], [1.713, 3.467, 17.335], [10.264, 9.391, 17.214], [4.575, 5.405, 22.719], [7.017, 5.401, 22.769], [4.613, 3.658, 20.759], [0.687, 6.051, 11.673], [5.872, 7.152, 22.344], [4.113, 8.822, 16.34], [3.206, 5.403, 21.243], [10.525, 3.567, 18.782], [10.407, 8.242, 15.714], [7.626, 4.081, 18.198], [7.338, 3.652, 20.955], [0.625, 7.152, 22.34], [6.25, 3.5, 16.655], [0.493, 1.449, 18.429], [5.943, 1.815, 18.552], [5.471, 1.625, 14.642], [9.864, 3.65, 20.761], [4.644, 6.797, 18.566], [9.266, 10.806, 18.256], [8.455, 5.402, 21.244], [5.886, 10.268, 19.042], [9.867, 10.65, 20.76], [1.768, 5.402, 22.766], [10.612, 6.178, 16.163], [6.398, 1.505, 16.56], [1.768, 1.901, 22.772], [7.024, 8.903, 22.77], [7.341, 10.651, 20.952], [5.867, 3.652, 22.342], [3.985, 7.139, 14.718], [4.737, 6.647, 11.49], [7.343, 7.153, 20.958], [5.875, 10.65, 22.343], [2.091, 10.652, 20.956], [4.618, 10.648, 20.761], [9.282, 4.534, 14.473], [9.868, 7.153, 20.758], [0.812, 5.355, 18.865], [3.21, 8.903, 21.244], [3.204, 1.902, 21.245], [8.616, 2.264, 19.066], [3.34, 5.259, 19.141], [2.094, 7.154, 20.95], [2.916, 7.372, 17.394], [0.618, 3.65, 22.344], [4.014, 4.996, 16.906], [8.459, 8.902, 21.246], [1.774, 8.9, 22.767], [4.472, 8.848, 18.928], [2.769, 1.513, 14.197], [5.937, 5.07, 18.767], [5.58, 0.694, 12.359], [3.944, 2.282, 16.504], [5.754, 5.562, 15.536], [4.691, 4.614, 12.213], [7.886, 5.552, 16.547], [8.249, 4.156, 12.603], [2.676, 10.194, 16.697], [1.541, 10.454, 13.254]]}, "notes_on_the_results": {"known_limit": "Where our DFT code holds a lanthanide's 4f shell in the core, it uses pslibrary's PAW files with an added f projector. That projector was set by agreement with VASP, so a repeat in VASP isn't wholly independent. "}, "run_times": ["melt and quench of 2 cells with the learned potential PET-MAD, 64 runs (154 atoms): 2,962 to 6,970 s each on 4 vCPUs (AMD EPYC).", "r²SCAN relaxation in our DFT code, 128 runs (154 atoms): 125 to 928 s each on 16 vCPUs (AMD EPYC, Intel Xeon).", "HSE06 single point in our DFT code, 4 runs (154 atoms): 391 to 704 s each on 16 vCPUs (AMD EPYC, Intel Xeon)."]}